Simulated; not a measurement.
{"formula": "MnAl2Ge", "space_group": "Cmcm", "property": "magnetic moments under pressure", "method": {"name": "r²SCAN, from cells of slightly less and more volume with the shape and atoms relaxed, at 0 K", "program": "dft", "known_error": "In our tests of r²SCAN on three strongly magnetic metals, the net moment's fall with pressure was within 12% of the measured one in two of them, but three times too small in YFe₂, and in 29 crystals whose d ln m/d ln V was 1 or more, another meta-GGA found no magnetic order in half, and typically differed by a factor of two in the rest."}, "notes": ["The remaining notes are on the crystal's structure and ground state.", "r²SCAN can give a metal moments that are too large, or that the real one lacks, and can choose the wrong order."], "structure": {"cell": {"a": 3.82, "b": 7.846, "c": 7.956}, "sites": [["Mn", "4c", 0, 0.1894, 0.25], ["Al", "8f", 0, 0.1591, 0.5745], ["Ge", "4c", 0, 0.4997, 0.25]], "relaxed_in": "r²SCAN", "starting_structure": "a calculated one from the Alexandria database"}, "values": {"log_moment_slope_with_log_volume": 3.02, "hydrostatic_bulk_modulus_GPa": 98.9}, "ground_state": {"method": "r²SCAN", "program": "dft", "energy_above_hull_meV_per_atom": 103, "magnetic_order": "antiferromagnetic"}, "notes_on_the_results": {"notes": ["With 2% less and more volume (steps of 0.02 in ln V), and the shape and atoms relaxed, in the same magnetic order, the pressure changes by +2.10 and −1.85 GPa, which is a bulk modulus of 98.9 GPa. Each 1% of volume changes a by 0.27%, b by 0.36% and c by 0.36%.", "The integral of the spin density's size, which is 0.61 μB per atom, changes by −5.79% when squeezed and by +6.30% when stretched, so d ln m/d ln V is 3.02."]}, "run_times": {"this_property": ["r²SCAN relaxation in a fixed cell, 6 runs (16 atoms, 400 k-points, spin-polarised): from 21 s (4 steps) to 35 s (3 steps) on 16 vCPUs (AMD EPYC), summing to 2.7 min."]}}